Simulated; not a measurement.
{"formula": "Ti2O2(PO4)", "space_group": "C2/m", "property": "band gap and magnetic moments under pressure", "method": {"name": "r²SCAN+U (U = 1.4 eV on Ti), from cells of slightly less and more volume with the shape and atoms relaxed, at 0 K", "program": "dft", "known_error": "In our tests of r²SCAN on nine mostly stiff crystals without moments, the gap's dE/d ln V was on average 1.0 eV from the measured one and its dE/dP 7 meV per GPa, though a soft crystal's error per GPa can be many times that, and those tests say nothing of a magnet's slopes."}, "notes": ["The remaining notes are on the crystal's structure and ground state.", "r²SCAN+U can choose the wrong magnetic order, or give one to a crystal that really has none.", "A U can give moments to a compound with one d electron that really has none, as it does the metal SrVO₃, and VO₂, whose ions really pair.", "With a U, an order of the d orbitals can distort a crystal far more than it really does."], "caution": "Some of these results are doubtful; see the notes after them.", "structure": {"cell": {"a": 13.287, "b": 9.515, "c": 5.878, "beta": 111.33}, "sites": [["Ti", "4i", 0.1531, 0, 0.3485], ["Ti", "4i", 0.3249, 0, 0.9905], ["P", "4g", 0, 0.2478, 0], ["O", "4i", 0.2356, 0, 0.6822], ["O", "4i", 0.2525, 0, 0.1867], ["O", "8j", 0.0558, 0.1576, 0.2256], ["O", "8j", 0.0832, 0.3419, 0.9472]], "relaxed_in": "r²SCAN+U (U = 1.4 eV on Ti)", "starting_structure": "a calculated one from the Alexandria database"}, "values": {"gap_slope_with_pressure_meV_per_GPa": null, "gap_slope_with_log_volume_eV": null, "least_direct_gap_slope_with_log_volume_eV": null, "log_moment_slope_with_log_volume": null, "hydrostatic_bulk_modulus_GPa": null}, "ground_state": {"method": "r²SCAN+U", "program": "dft", "energy_above_hull_meV_per_atom": 168, "band_gap_eV": 1.05, "magnetic_order": "antiferromagnetic", "kind_of_order_is_decided_in_this_method": false}, "notes_on_the_results": {"notes": ["Under pressure the cell shears or folds, by up to 5.7%, so no slope is given.", "Its elastic constants didn't settle whether the structure is mechanically stable, and these results are for it with its symmetry kept.", "The remaining notes are on the crystal's structure and ground state.", "The crystal's relaxation began in space group Ibam with 18 atoms in the primitive cell, and didn't keep that symmetry.", "The magnetic order is undecided, since the lowest states are too close to rank with confidence.", "The gap depends on the order: in r²SCAN+U and on the same k-points, another state, with a net moment of 1.0 μB per formula unit, has a gap that is 0.14 eV narrower."]}, "run_times": {"this_property": ["r²SCAN+U relaxation in a fixed cell, 5 runs (18 atoms, 120 k-points, spin-polarised): from 68 s (6 steps) to 2.2 min (10 steps) on 16 vCPUs (AMD EPYC), summing to 9.8 min."]}}